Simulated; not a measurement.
{"formula": "U2Os2Zn", "space_group": "Immm", "property": "plasma frequency and Fermi velocity", "method": {"name": "r²SCAN", "program": "The DFT code and BoltzTraP2 26.3.1", "known_error": "In our tests on 28 metals, its plasma frequencies missed the measured ones by 13% in the median and were mostly too high, most of all in the magnets Fe and FeSn, at 1.7 and 2.6 times the measured."}, "notes": ["BoltzTraP2 interpolated the bands from 2432 irreducible k-points. The sums over the Fermi surface are at 300 K, without spin–orbit coupling. The plasma frequency is Drude's, unscreened. All electrons are taken to have one mean free path λ, which isn't calculated. Correlations that make electrons heavier are left out.", "In reality an actinide's 5f bands are much changed by spin–orbit coupling and by correlation, which are left out, so these figures are only a rough guide wherever those bands reach the Fermi level.", "These are the figures of the magnetic order that is given, and can change much with that order.", "The remaining notes are on the crystal's structure and ground state.", "A partly filled 5f shell has several states in r²SCAN, and a calculation can end in one that is up to 0.1 eV per atom above the lowest, with another gap and another ranking of the magnetic orders. In our tests, r²SCAN's volumes for metals with moments on uranium ran from 4% too small to 7% too large.", "DFT can miss strong correlation in the 5f bands of uranium, so the real states at the Fermi level may be quite different.", "r²SCAN can give a metal moments that are too large, or that the real one lacks, and can choose the wrong order."], "caution": "The crystal's structure or ground state is in some doubt; see the notes after the results.", "structure": {"cell": {"a": 4.432, "b": 5.754, "c": 7.389}, "sites": [["U", "4i", 0, 0, 0.3172], ["Os", "4g", 0, 0.2483, 0], ["Zn", "2b", 0, 0.5, 0.5]], "relaxed_in": "r²SCAN", "starting_structure": "a calculated one from the Alexandria database"}, "values": {"plasma_frequency_eV": 3.19, "rms_fermi_velocity_1e5_m_per_s": 2.28, "resistivity_times_mean_free_path_1e-16_ohm_m2": 13.8, "lowest_plasma_frequency_eV": 2.84, "highest_plasma_frequency_eV": 3.51, "resistivity_times_mean_free_path_along_best_axis_1e-16_ohm_m2": 13.0, "resistivity_times_mean_free_path_along_worst_axis_1e-16_ohm_m2": 14.7, "spin_polarisation_of_current_percent": -9}, "ground_state": {"method": "r²SCAN", "program": "dft", "energy_above_hull_meV_per_atom": 0, "magnetic_order": "ferromagnetic"}, "notes_on_the_results": {"notes": ["The plasma frequency is 3.51 eV along a, 3.17 along c and 2.84 along b, with a root mean square of 3.19.", "The resistivity times λ is 13.0 × 10⁻¹⁶ Ω m² along a, 13.8 along b and 14.7 along c, with a harmonic mean of 13.8.", "The mean plasma frequency is 2.15 eV for the majority spin and 2.35 eV for the minority spin, which add in squares. In these sums the two spins have 1.13 and 0.28 states per eV and atom, with root-mean-square velocities of 1.72 and 3.76 × 10⁵ m/s. With one relaxation time, the current's spin polarisation is 9%, in favour of the minority spin.", "The remaining notes are on the crystal's structure and ground state.", "The ground state's moments on uranium are the spins alone, without the orbital moments that spin–orbit coupling brings. The real moments on uranium, and their order, may be quite different, and in many such metals they vanish."]}, "run_times": {"this_property": ["r²SCAN single point with band energies, 9 runs (5 atoms, 1,152 k-points, spin-polarised): from 8 s (bands at 136 k-points) to 16 s (bands at 381 k-points) on 16 vCPUs (AMD EPYC), summing to 1.8 min.", "BoltzTraP2, band interpolation and Boltzmann transport, 4 runs (5 atoms, 12 bands): from 5 s (136 irreducible k-points) to 44 s (2,432 irreducible k-points) on 4 vCPUs (AMD EPYC), summing to 62 s.", "Together these used 32 vCPU-minutes."]}}